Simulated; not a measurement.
{"fragment": "HCO", "formula": "CHO", "covered_by": "(EtCp)*, 2 in the cell, or 1.2 a nm²", "abbreviations": {"EtCp": "ethylcyclopentadienyl, C7H9"}, "face": "Ir(111)", "about": "Part of a network of reactions for the thermal atomic layer deposition of Ir on itself. The slab was cut from the crystal at rev-vdW-DF2's lattice (a = 3.859 Å), and is 11.1 Å thick, with its lowest 67% of atoms held. In rev-vdW-DF2's tests of this slab with Cl, CO and an adatom, a finer k-mesh than the energies' moved an energy of adsorption by up to 0.02 eV (1.0%), a wider cell (where the site was the same) by 0.05 eV (2.3%), and more held layers by 0.06 eV (2.9%), where the percentages are of those energies' mean size.", "method": "Plane-wave PAW DFT in our DFT code. rev-vdW-DF2 made the structures and vibrations, from starts that learned potentials proposed, and r²SCAN+rVV10, optB88-vdW and RPBE are single points on those structures. optB88-vdW is close kin to rev-vdW-DF2, so their agreement shows little. RPBE has no dispersion, so it binds large fragments too weakly, to the slab and to each other. A star marks what is adsorbed. Energies are electronic, with no zero-point energy unless they say so. PET-MAD ran with D3 dispersion. The slab is Ir150, with its lowest 100 atoms held, in a cell of 1.61 nm² by 30 Å, with a dipole correction. Its k-mesh is 2×2 shifted for structures and 3×3 shifted for energies, which are extrapolated from a Gaussian smearing of 0.2 eV. Each energy had a search for lower electronic states. rev-vdW-DF2's also tested for a magnet, and the other methods have spin only where it found one. In a bond or a structure the slab's atoms are marked (s) and the layer's (l), and z is from the slab's highest atom under the layer alone. Atoms count as bonded within 1.22 times the sum of their covalent radii plus 0.1 Å, and hollows of different stacking aren't told apart. Wavenumbers are with the slab held still, so by the reduced mass the stretch of a bond to one of its atoms is too low, by up to about half where that atom is much the lighter. The layer is held still too, so the stretch of a heavy atom's bond to one of its light atoms can be several times too low. The layer's copies are spectators, and whatever the equation names is added to them. Every structure has that same count, which stay whole on the slab but are arranged anew, and its energy is taken against the layer alone, as its own search arranged it, which needn't be the lowest way. What is added can squeeze the spectators into the rest of a small cell, which can cost more than on a wide face at this coverage. Only a metal atom that is added, bare or in a complex, may bond to spectators, and not if one of its ligands is their like. Any other bond to one counts as another species, and so as another step. Whether such a layer would form, or last at a process's temperature, isn't tested here.", "the_layer_alone_in_rev-vdW-DF2": {"copies_by_their_bonds": {"C to 1 Ir (×5)": 2}}, "known_errors": ["Against 9 binding energies of H, O and small molecules on Ru, Rh and Ir, derived from measurements, the mean absolute error was 0.33 eV (29% of the mean size) in rev-vdW-DF2, 0.49 (43%) in r²SCAN+rVV10, 0.33 (29%) in optB88-vdW and 0.29 (25%) in RPBE. In rev-vdW-DF2, all of them were too strong. RPBE's error is mostly that of NH₃ and two alkanes, which it binds too weakly or not at all. In rev-vdW-DF2, 7 differences between them of over 0.2 eV (0.61 on average) were 25% off, and 100% had the right sign. So rev-vdW-DF2 missed our pass mark (0.2 eV and 25%, with differences under 50% off and 85% right in sign). Trends between faces are barely tested. No measured case had a halogen, a precursor or a large ligand, or was on Mo or a compound.", "That check is of clean faces. Among spectators only two values were checked, water's binding among O on Ru and CO's barrier to burning among O on Rh (with 0.44 of a layer, against the measured 0.5), and the mean absolute error was 0.18 eV (20% of the mean size) in rev-vdW-DF2, 0.33 (37%) in r²SCAN+rVV10, 0.18 (21%) in optB88-vdW and 0.27 (30%) in RPBE. These are too few for a pass.", "A lower arrangement may exist. A fragment that is no step's reactant has seldom had such a start.", "Of 161 random states and tops on covered faces, a search twice as long from another seed found one lower by over 0.1 eV for 29 (18%), by 1.12 eV at most, and only a higher one for 25. It found one for 1 of the 2 that had none.", "In 14 random cases with no spin in the narrower cells, VASP's r²SCAN+rVV10 gave the saddles' heights over their two ends within 0.008 eV of this program's on average (1.0% of their mean size), and 0.04 eV at worst."], "search": "The learned potential PET-MAD relaxed 73 starts, and then 32 changes to the lowest. Some were set aside, as a spectator broke up (6 starts); it broke up (3 starts); it bonded to a spectator (2 starts). Another learned potential relaxed the lowest again. DFT relaxed 4 of the proposed structures.", "reaction": "CH4(g) + H2O(g) → HCO* + 2.5 H2(g)", "its_energy_eV": {"covered": {"rev-vdW-DF2": 1.19, "r²SCAN+rVV10": 1.27, "optB88-vdW": 1.16, "RPBE": 2.0, "range": "0.84 eV, 60% of their mean size (0.11 eV without RPBE)", "signs": "agree"}, "clean": {"rev-vdW-DF2": 1.14, "r²SCAN+rVV10": 1.19, "optB88-vdW": 1.09, "RPBE": 1.79}}, "rise_from_the_clean_face_eV": {"rev-vdW-DF2": 0.05, "r²SCAN+rVV10": 0.08, "optB88-vdW": 0.07, "RPBE": 0.21, "range": "0.16 eV, 156% of their mean size (0.03 eV without RPBE)", "signs": "agree"}, "in_rev-vdW-DF2": {"bonded": "C to 2 Ir; O to 1 Ir", "bonded_on_the_clean_face": "C to 1 Ir; O to 1 Ir", "bonds_to_the_slab_Å": {"C1–Ir(s)": [2.12, 2.12], "O3–Ir(s)": [2.1]}, "own_bonds_Å": {"C1–H2": 1.11, "C1–O3": 1.32}, "bader_charge_e": -0.49, "bader_charges_e": {"C1": 0.43, "H2": 0.06, "O3": -0.99}, "work_function_eV": {"the_layer_alone": 4.25, "with_it": 4.26}, "wavenumbers_cm-1": "208 253 306 385 565 722 1124 1182 2911", "to_the_nearest_spectators_Å": ["O3–H(l) 2.35", "C1–H(l) 3.99"], "structure_Å": "C1 0.00 0.00 1.43; H2 -0.01 -0.70 2.29; O3 0.01 1.28 1.76; Ir(s) -1.37 -0.41 -0.13; Ir(s) 1.36 -0.42 -0.13; Ir(s) 0.03 2.01 -0.20; H(l) -1.47 2.99 2.41; H(l) 3.80 -0.53 2.51"}, "notes": ["Some of the clean face's values are from a cell of another width."], "run_times": ["a search for a fragment's layers with the learned potential PET-MAD (262 atoms): 4,219 s on 16 vCPUs (AMD EPYC).", "anneals by molecular dynamics, and relaxations with a learned potential, and not DFT (182 atoms): 118 s on one shared H100.", "relaxations with a learned potential, and not DFT, 2 runs (182 to 185 atoms): 1 to 2 s each on one shared H100.", "rev-vdW-DF2 relaxation of a slab in our DFT code, 9 runs (182 to 185 atoms): 279 to 1,600 s each on 16 vCPUs (AMD EPYC, Intel Xeon).", "a run of our DFT code that needed more memory, 4 runs (182 to 185 atoms): 237 to 516 s each on 16 vCPUs (AMD EPYC, Intel Xeon).", "rev-vdW-DF2 single point on a slab in our DFT code, with a search for lower electronic states, 4 runs (182 to 185 atoms): 706 to 2,561 s each on 32 vCPUs (AMD EPYC, Intel Xeon).", "a search for a fragment's poses with the learned potential PET-MAD (153 atoms): 358 s on 16 vCPUs (AMD EPYC).", "a search for a fragment's poses among spectators with the learned potential PET-MAD (185 atoms): 576 s on 16 vCPUs (AMD EPYC).", "r²SCAN+rVV10 single point on a slab in our DFT code, with a search for lower electronic states, 2 runs (182 to 185 atoms): 743 to 803 s each on 16 vCPUs (AMD EPYC).", "optB88-vdW single point on a slab in our DFT code, with a search for lower electronic states, 2 runs (182 to 185 atoms): 554 to 929 s each on 16 vCPUs (Intel Xeon).", "RPBE single point on a slab in our DFT code, with a search for lower electronic states, 2 runs (182 to 185 atoms): 267 to 271 s each on 16 vCPUs (AMD EPYC, Intel Xeon).", "rev-vdW-DF2 single point on a slab in our DFT code, with a search for lower electronic states (182 atoms): 318 s on 16 vCPUs (Intel Xeon).", "rev-vdW-DF2 force constants of an adsorbate by finite differences in our DFT code (185 atoms): 989 s on 16 vCPUs (AMD EPYC)."]}